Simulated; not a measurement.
{"formula": "Ce3In", "space_group": "Pm-3m", "property": "dilute substitutional solute", "of": {"solute": "Rh"}, "method": {"name": "r²SCAN supercell, relaxed in a fixed cell and corrected for its strain", "program": "dft", "known_error": "In pure non-magnetic metals, plain r²SCAN missed 22 measured heats of solution by 0.13 eV on average and up to 0.5, 32 changes of volume by 0.6 Å³ and up to 3.8, with transition metals' the worst, and 18 bindings with a vacancy by 0.07 eV and up to 0.2, and all three heats at saturation were 0.3 to 0.7 eV too high; no compound was checked; no magnet was checked in this functional."}, "notes": ["One atom of Rh took the place of one of Ce or In in a ferromagnetic supercell of 48 atoms that repeats every 12.0 Å, and the atoms were relaxed in the fixed cell. Each of two unlike sites was calculated.", "The remaining notes are on the crystal's structure and ground state.", "r²SCAN leaves the 4f electron of trivalent Ce at the Fermi level, which can make an insulator a metal. A partly filled 4f shell has several states in r²SCAN, and a calculation can end in one that is up to 0.1 eV per atom above the lowest.", "r²SCAN can give a metal moments that are too large, or that the real one lacks, and can choose the wrong order."], "caution": "Some of these results are doubtful; see the notes after them.", "structure": {"cell": {"a": 4.897}, "sites": [["Ce", "3c", 0, 0.5, 0.5], ["In", "1a", 0, 0, 0]], "relaxed_in": "r²SCAN", "starting_structure": "a calculated one from the Materials Project"}, "values": {"replaces": "Ce", "heat_of_solution_from_its_element_eV": -0.28, "chemical_potential_of_the_replaced_atom_for_that_heat_from_its_element_eV": -0.15, "heat_of_solution_at_saturation_eV": 1.19, "change_of_volume_Å3_per_solute_atom": -25.3, "solute_moment_μB": -0.1}, "ground_state": {"method": "r²SCAN", "program": "dft", "energy_above_hull_meV_per_atom": 0, "magnetic_order": "ferromagnetic"}, "notes_on_the_results": {"notes": ["Its heat of solution on Ce is −0.28 eV, counted from fcc Rh (space group Fm-3m), so dissolving it gives off heat. That is for the growth of the host that favours the solute most, with a chemical potential, counted from the element at 0 K, of −0.15 eV for Ce, in equilibrium with solid Ce₂In from the Materials Project. The heat would be −0.23 eV on In, in the growth that favours each. So those differences needn't be site preferences. The Rh prefers the site of Ce to that of In by 0.50 eV where the host is grown poorest in Ce, and the site of In to that of Ce by 0.10 eV where it is poorest in In. At saturation the heat on Ce is 1.19 eV, with chemical potentials, counted from the elements at 0 K, of −1.45 eV for Rh and −0.14 eV for Ce, in equilibrium with solid CeIn (structure by analogy) and solid CeRh from the Materials Project. That heat depends on how stable solid CeIn really is, for which only a predicted structure was used. The higher the heat at saturation, the less dissolves.", "With the Rh on Ce, relaxing moves the nearest atoms: 8 Ce by 0.37 Å inwards on average; 4 In by 0.11 Å outwards. The Rh stays on the site, and as nearest neighbours has 8 Ce at 3.07 to 3.11 Å and 4 In at 3.57 Å. By the cell's stress and the host's bulk modulus, each atom of Rh would shrink the crystal by 25.3 Å³, or 86% of a mean atom's volume. For the fixed cell's strain, 0.03 eV has been taken off its energy there. For a large misfit, larger cells changed the heats by up to 0.2 eV in our three tests, and may change them by more. The Rh has a moment of 0.14 μB, against the host's. It changes the crystal's net moment by −4.29 μB.", "On In the Rh would change the volume by −29.3 Å³, has next to no moment, and has 12 Ce at 2.39 to 3.70 Å.", "No site between the atoms was calculated. Each cell was relaxed again after the Rh had been pushed 0.3 Å off its place, so that no symmetry could hold it. That lowered the cell's energy by 0.42 eV for the lone Rh on In, and the results above are for that form. A lower form may still have been missed. Zero-point motion and the entropy of vibrations are left out."]}, "run_times": {"this_property": ["Choice of a supercell: 2 s on 16 vCPUs (Intel Xeon).", "r²SCAN single point, 3 runs (4 atoms, 1,500 k-points, spin-polarised): 1.8 to 2.9 min each on 4 vCPUs, summing to 6.6 min.", "r²SCAN single point, 8 runs (48 atoms, spin-polarised): from 1.8 min (18 k-points) to 11 min (5×5×5 k-mesh) on 16 vCPUs, summing to 37 min.", "r²SCAN single point, 2 runs (48 atoms, 5×5×5 k-mesh, spin-polarised): 22 to 25 min each on 32 vCPUs (Intel Xeon).", "r²SCAN relaxation in a fixed cell, 9 runs (48 atoms, 18 k-points, spin-polarised): from 3.2 min (6 steps) to 44 min (28 steps) on 16 vCPUs, summing to 1.7 h.", "Together these used 62 vCPU-hours.", "Its runs, timed or not, include those on the perfect crystal, but not any shared ones behind its elements' energies and its competing phases."]}}